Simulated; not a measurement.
{"material": "amorphous Ti₀.₆Al₀.₄O₁.₈ on monolayer MoS₂", "family": "amorphous insulators on monolayer channels", "design": {"channel": "MoS2", "host": "Ti", "guest": "Al", "share": 0.4, "nitrogen": 0}, "what": "one periodic stack of amorphous Ti₀.₆Al₀.₄O₁.₈ and monolayer MoS₂, with two interfaces", "formula": "Al18Mo12Ti27H8O85S24", "method": "A stack is periodic, with one perfect trigonal prismatic sheet of 12 formula units between the two faces of a film of the insulator. The film was melted and quenched alone by the learned potential PET-MAD, with every mass set to 25 u, and four hydrogens on each face, which extra anions balance (two H₂O in an oxide). Restraints kept it within 21 Å, the anions apart, and each hydrogen on an anion near its face. That potential, with D3's dispersion, laid the sheet on the film and set the stack's height. Then r²SCAN+rVV10 relaxed its atoms for up to about eight steps at Γ, and r²SCAN at one other k-point lined up the sheet and the film's middle by the potentials at their atoms. The insulator's edges are medians over 6 cells of the glass alone, which PET-MAD quenched and r²SCAN relaxed. They are from PBE0 with 1/ε∞ of exact exchange, in one snapshot of PET-MAD's zero-point and 300 K vibrations. The sheet is cut from the 2H crystal, as r²SCAN+rVV10 relaxes that. Its edges are the free sheet's in HSE06, each moved as spin–orbit coupling moves r²SCAN's. The code is our DFT code, but for the crystal, the spin–orbit shifts and the glass's ε∞, which are VASP's.", "check_against_measurements": {"summary": "This method failed its check, against 20 barriers for holes by photoemission on MoS₂ and WS₂ of one or more layers. A change of insulator was 1.31 eV off (root mean square), where 0.5 was allowed and predicting no change gives 1.28. The values were 1.0 eV off, and the worst, one each of TiO₂ and ZnO, 2.5 eV. Three changes of channel on silica were 0.95 eV off, against 0.57. Six conduction edges by internal photoemission were from 0.4 eV too low to 1.4 eV too high. These figures are from before hydrogen was tethered to the anions in the melt. The channel's gap, which the barrier for electrons subtracts, is unchecked, as are the density, the permittivity and the bonds.", "properties": {}}, "caveats": ["The barriers rest on the dipoles of the film's faces, which the potential and the assumed amount of hydrogen set, and the standard errors leave that out. The potential feels no long-range field, and nothing keeps a film unpolarised. So a stack's barriers are for the film's middle, between faces whose own can differ by 2 eV. An insulator that is grown on a sheet may meet it quite differently, and its screening of the sheet's gap isn't included.", "A stack has a gap if r²SCAN gives it over 0.3 eV at its one k-point. The others are averaged in, and the mean is unsound if they are the majority.", "By our own rule, a cell is partly crystallised if its cations' strongest Bragg peak is over half a perfect crystal's. Glassy ones have 0.15 to 0.4 of it, and some lie between.", "The hybrid's gaps of these glasses can miss those of real films by about 2 eV either way. Silica's is 9.9 eV against a measured 8.9 (Afanas'ev and Stesmans, 2000).", "The quick quench leaves defects in some films, such as molecules of water, or silicon with under four anions."], "against_photoemission": "This very pair wasn't compared. In the check's TiO₂ on monolayer MoS₂, the barrier for holes is within 0.1 eV of one group's measured value. In the check's TiO₂ on multilayer MoS₂, the barrier for holes is 2.49 eV above one group's measured value. Those two groups' measurements conflict by about 2.5 eV, once the calculated change with thickness is allowed for. This design may miss by another amount.", "this_stack": {"electron_barrier_ev": 0.789, "hole_barrier_ev": 2.469, "r2scan_gap_at_one_k_point_ev": 1.804}, "mean_of_all_stacks": {"electron_barrier_ev": 0.74, "hole_barrier_ev": 2.517, "percent_with_a_gap": 100.0}, "partly_crystallised": false, "strongest_bragg_peak_of_the_cations": 0.315, "closest_pair_across_without_hydrogen": {"atoms": "S–O", "angstrom": 2.94}, "hydrogens_on_no_anion": 0, "quench_ps": 14.4, "structure_from_learned_potential": {"lattice_angstrom": [[11.0, 0.0, 0.0], [-5.5, 9.526, 0.0], [0.0, 0.0, 24.869]], "sites_fractional": [["Mo", 0.1566, 0.6681, 0.0614], ["S", 0.8232, 0.3357, 0.9982], ["S", 0.8237, 0.3362, 0.1234], ["Mo", 0.323, 0.0024, 0.0611], ["S", 0.991, 0.6678, 0.9987], ["S", 0.9893, 0.6688, 0.1231], ["Mo", 0.1565, 0.1687, 0.0606], ["S", 0.8229, 0.8354, 0.9972], ["S", 0.8212, 0.8364, 0.1217], ["Mo", 0.321, 0.5007, 0.061], ["S", 0.9907, 0.1701, 0.9977], ["S", 0.9892, 0.1684, 0.1227], ["Mo", 0.4888, 0.8363, 0.0612], ["S", 0.1562, 0.5026, 0.9983], ["S", 0.1557, 0.5013, 0.1237], ["Mo", 0.4902, 0.3364, 0.061], ["S", 0.157, 0.0024, 0.9981], ["S", 0.1554, 0.0023, 0.1232], ["Mo", 0.6562, 0.6682, 0.06], ["S", 0.3233, 0.3354, 0.9984], ["S", 0.3224, 0.335, 0.1234], ["Mo", 0.8224, 0.0027, 0.0597], ["S", 0.4875, 0.6687, 0.9995], ["S", 0.4896, 0.6687, 0.1229], ["Mo", 0.6572, 0.17, 0.061], ["S", 0.322, 0.8351, 0.999], ["S", 0.3229, 0.8361, 0.1238], ["Mo", 0.823, 0.5017, 0.0607], ["S", 0.491, 0.1706, 0.9991], ["S", 0.4904, 0.17, 0.1236], ["Mo", 0.9897, 0.8353, 0.0602], ["S", 0.6567, 0.5015, 0.9979], ["S", 0.6569, 0.5036, 0.1231], ["Mo", 0.9898, 0.336, 0.0606], ["S", 0.6544, 0.0027, 0.9981], ["S", 0.657, 0.0029, 0.1231], ["O", 0.6647, 0.3471, 0.6075], ["O", 0.4516, 0.6571, 0.6641], ["Al", 0.6289, 0.6745, 0.7883], ["O", 0.6769, 0.2913, 0.4163], ["Ti", 0.472, 0.4575, 0.5978], ["O", 0.187, 0.5734, 0.5308], ["O", 0.8968, 0.8274, 0.5393], ["O", 0.2532, 0.6582, 0.7602], ["O", 0.0115, 0.3817, 0.7539], ["O", 0.1828, 0.0798, 0.5065], ["Al", 0.7478, 0.0047, 0.4407], ["O", 0.7316, 0.6519, 0.3339], ["O", 0.3359, 0.7826, 0.6022], ["O", 0.1909, 0.5281, 0.6633], ["Al", 0.9133, 0.525, 0.6526], ["Al", 0.2773, 0.2831, 0.6775], ["O", 0.5733, 0.4616, 0.5343], ["O", 0.2793, 0.3575, 0.4955], ["Ti", 0.8188, 0.9984, 0.7781], ["O", 0.0432, 0.2879, 0.5375], ["O", 0.3429, 0.0214, 0.9005], ["Al", 0.9771, 0.0038, 0.6703], ["O", 0.4495, 0.6178, 0.7772], ["Al", 0.8419, 0.2066, 0.5163], ["O", 0.9214, 0.9408, 0.7398], ["O", 0.7111, 0.2411, 0.7956], ["O", 0.9872, 0.1695, 0.6863], ["Ti", 0.1581, 0.2118, 0.5578], ["O", 0.6371, 0.5965, 0.6189], ["O", 0.4198, 0.581, 0.5625], ["O", 0.0763, 0.8421, 0.4318], ["O", 0.3718, 0.1338, 0.3888], ["O", 0.6239, 0.8385, 0.4135], ["Ti", 0.1641, 0.7527, 0.7361], ["O", 0.6934, 0.6989, 0.7214], ["Ti", 0.2549, 0.0688, 0.7564], ["Al", 0.4982, 0.7043, 0.509], ["Al", 0.8593, 0.7098, 0.7134], ["O", 0.5231, 0.4377, 0.4017], ["O", 0.9388, 0.9595, 0.315], ["O", 0.8259, 0.5652, 0.4801], ["Ti", 0.351, 0.0925, 0.5419], ["O", 0.3561, 0.2419, 0.5749], ["Ti", 0.1332, 0.2946, 0.7931], ["Ti", 0.7516, 0.4717, 0.5487], ["O", 0.8012, 0.7608, 0.4331], ["Al", 0.4394, 0.7938, 0.3993], ["O", 0.0675, 0.5775, 0.4429], ["O", 0.2055, 0.4397, 0.4145], ["O", 0.3365, 0.9688, 0.4787], ["O", 0.4717, 0.2285, 0.4857], ["Ti", 0.5342, 0.1257, 0.4398], ["Ti", 0.8795, 0.614, 0.8306], ["O", 0.1972, 0.1716, 0.7987], ["Ti", 0.4543, 0.4021, 0.475], ["O", 0.7911, 0.3446, 0.5215], ["O", 0.9368, 0.3184, 0.4559], ["O", 0.7717, 0.8996, 0.6396], ["Ti", 0.8537, 0.4302, 0.4409], ["O", 0.4904, 0.6782, 0.875], ["O", 0.2794, 0.7256, 0.8659], ["O", 0.3956, 0.7566, 0.4723], ["Al", 0.3333, 0.578, 0.7184], ["Ti", 0.5858, 0.1042, 0.7577], ["O", 0.9133, 0.4724, 0.843], ["O", 0.2044, 0.8995, 0.7942], ["Ti", 0.0147, 0.8094, 0.5851], ["O", 0.7053, 0.5826, 0.8174], ["Al", 0.7555, 0.5021, 0.3228], ["O", 0.6189, 0.1958, 0.6858], ["O", 0.4358, 0.164, 0.7597], ["O", 0.0804, 0.7547, 0.5218], ["O", 0.6584, 0.0858, 0.4737], ["Ti", 0.2131, 0.7492, 0.4769], ["O", 0.8609, 0.0521, 0.497], ["Al", 0.3279, 0.6223, 0.8266], ["O", 0.838, 0.0967, 0.3836], ["Al", 0.6578, 0.1781, 0.6162], ["O", 0.0221, 0.0628, 0.5964], ["O", 0.7622, 0.1207, 0.5807], ["Ti", 0.8012, 0.9616, 0.5677], ["O", 0.1146, 0.1099, 0.4034], ["Al", 0.3345, 0.9269, 0.6304], ["O", 0.8809, 0.5152, 0.3714], ["O", 0.2154, 0.4375, 0.8368], ["Ti", 0.6426, 0.6781, 0.3998], ["O", 0.2654, 0.7781, 0.3972], ["O", 0.6934, 0.0196, 0.7389], ["Ti", 0.2017, 0.0289, 0.4357], ["Ti", 0.9126, 0.7918, 0.2956], ["O", 0.6396, 0.8355, 0.5425], ["Ti", 0.9961, 0.1221, 0.3538], ["O", 0.9678, 0.7012, 0.7651], ["Ti", 0.2865, 0.6069, 0.6011], ["O", 0.2979, 0.913, 0.6994], ["O", 0.933, 0.1803, 0.8163], ["O", 0.7115, 0.8453, 0.8189], ["O", 0.4839, 0.965, 0.8096], ["Al", 0.6203, 0.3606, 0.677], ["Al", 0.8896, 0.3248, 0.8078], ["Al", 0.9285, 0.7562, 0.4773], ["O", 0.965, 0.7466, 0.8828], ["O", 0.242, 0.348, 0.6171], ["O", 0.0567, 0.7747, 0.3229], ["Ti", 0.4531, 0.3012, 0.3511], ["O", 0.4224, 0.6468, 0.3598], ["O", 0.0981, 0.2881, 0.3199], ["O", 0.5275, 0.5994, 0.464], ["O", 0.5148, 0.9853, 0.3813], ["Ti", 0.0921, 0.6613, 0.3658], ["O", 0.4762, 0.0678, 0.5941], ["O", 0.6028, 0.342, 0.3129], ["O", 0.8472, 0.5738, 0.2627], ["O", 0.0677, 0.6652, 0.6775], ["O", 0.956, 0.823, 0.657], ["Ti", 0.0346, 0.3473, 0.6841], ["O", 0.2087, 0.9458, 0.5927], ["Ti", 0.127, 0.4255, 0.4814], ["Al", 0.6352, 0.7293, 0.659], ["O", 0.243, 0.3822, 0.7264], ["O", 0.1862, 0.1019, 0.6904], ["O", 0.9024, 0.363, 0.6468], ["O", 0.3462, 0.3659, 0.3136], ["Ti", 0.2484, 0.4796, 0.3467], ["O", 0.9008, 0.5998, 0.5912], ["O", 0.9417, 0.8333, 0.2244], ["O", 0.7794, 0.5172, 0.6948], ["O", 0.4623, 0.365, 0.6709], ["Ti", 0.3273, 0.8997, 0.8474], ["O", 0.1475, 0.5643, 0.3248], ["H", 0.9327, 0.7563, 0.203], ["H", 0.2485, 0.2978, 0.3021], ["H", 0.9244, 0.561, 0.2527], ["H", 0.6031, 0.0263, 0.3621], ["H", 0.3899, 0.121, 0.8944], ["H", 0.4804, 0.6784, 0.914], ["H", 0.5762, 0.7675, 0.8642], ["H", 0.9577, 0.8301, 0.8836]]}, "structure_after_r2scan": {"lattice_angstrom": [[11.0, 0.0, 0.0], [-5.5, 9.526, 0.0], [0.0, 0.0, 24.869]], "sites_fractional": [["Mo", 0.1308, 0.6694, 0.0622], ["S", 0.7966, 0.3362, 0.9991], ["S", 0.7972, 0.3364, 0.1249], ["Mo", 0.2964, 0.0031, 0.062], ["S", 0.9639, 0.6683, 0.9995], ["S", 0.9635, 0.6694, 0.1241], ["Mo", 0.1299, 0.1691, 0.0617], ["S", 0.7968, 0.8361, 0.9982], ["S", 0.796, 0.8372, 0.1235], ["Mo", 0.2954, 0.5019, 0.0623], ["S", 0.9639, 0.1702, 0.9986], ["S", 0.9628, 0.1689, 0.1242], ["Mo", 0.4631, 0.8375, 0.0623], ["S", 0.1302, 0.5031, 0.999], ["S", 0.1295, 0.5022, 0.1251], ["Mo", 0.4637, 0.3373, 0.0626], ["S", 0.1305, 0.0028, 0.9987], ["S", 0.1292, 0.0025, 0.1245], ["Mo", 0.6306, 0.6698, 0.0615], ["S", 0.2971, 0.3364, 0.9993], ["S", 0.2956, 0.3354, 0.1251], ["Mo", 0.7963, 0.0031, 0.061], ["S", 0.462, 0.6697, 0.0005], ["S", 0.4637, 0.6697, 0.1247], ["Mo", 0.6305, 0.1701, 0.0622], ["S", 0.2963, 0.8365, 0.9994], ["S", 0.2967, 0.8369, 0.1251], ["Mo", 0.7964, 0.5024, 0.062], ["S", 0.4642, 0.1715, 0.0002], ["S", 0.4633, 0.1698, 0.1251], ["Mo", 0.9633, 0.8365, 0.0614], ["S", 0.63, 0.5025, 0.9991], ["S", 0.6309, 0.5043, 0.125], ["Mo", 0.9635, 0.3365, 0.0618], ["S", 0.6288, 0.0034, 0.9988], ["S", 0.631, 0.0034, 0.1247], ["O", 0.6706, 0.3467, 0.6073], ["O", 0.4604, 0.661, 0.6647], ["Al", 0.639, 0.6784, 0.7878], ["O", 0.6893, 0.2922, 0.4158], ["Ti", 0.4813, 0.4552, 0.5983], ["O", 0.1867, 0.5609, 0.5315], ["O", 0.8972, 0.8255, 0.5382], ["O", 0.2568, 0.6552, 0.7595], ["O", 0.0095, 0.3725, 0.7524], ["O", 0.1931, 0.0763, 0.5067], ["Al", 0.7541, 0.0014, 0.4401], ["O", 0.7376, 0.6486, 0.3342], ["O", 0.3472, 0.7785, 0.5947], ["O", 0.198, 0.5274, 0.662], ["Al", 0.9143, 0.52, 0.6495], ["Al", 0.2804, 0.2831, 0.6784], ["O", 0.5838, 0.4626, 0.534], ["O", 0.2867, 0.3513, 0.4955], ["Ti", 0.8221, 0.0054, 0.7829], ["O", 0.0523, 0.2751, 0.5386], ["O", 0.339, 0.0261, 0.8973], ["Al", 0.9782, 0.0023, 0.6703], ["O", 0.459, 0.6227, 0.7771], ["Al", 0.8504, 0.2032, 0.5159], ["O", 0.9346, 0.9736, 0.7418], ["O", 0.7118, 0.2422, 0.7961], ["O", 0.0099, 0.1807, 0.6738], ["Ti", 0.1714, 0.2053, 0.5581], ["O", 0.6435, 0.5983, 0.6199], ["O", 0.4266, 0.5761, 0.5616], ["O", 0.0825, 0.842, 0.4311], ["O", 0.3804, 0.1333, 0.3887], ["O", 0.6273, 0.8354, 0.4149], ["Ti", 0.1737, 0.7539, 0.7336], ["O", 0.71, 0.707, 0.7215], ["Ti", 0.2576, 0.0793, 0.7613], ["Al", 0.5018, 0.7004, 0.5083], ["Al", 0.8633, 0.6942, 0.711], ["O", 0.5306, 0.4336, 0.4019], ["O", 0.9502, 0.9613, 0.3163], ["O", 0.8333, 0.5645, 0.4795], ["Ti", 0.3673, 0.0906, 0.5414], ["O", 0.3687, 0.2399, 0.5736], ["Ti", 0.1364, 0.3005, 0.7948], ["Ti", 0.7612, 0.472, 0.548], ["O", 0.8062, 0.759, 0.4328], ["Al", 0.4436, 0.7913, 0.3992], ["O", 0.0723, 0.5831, 0.4424], ["O", 0.2173, 0.4452, 0.4155], ["O", 0.3444, 0.9674, 0.4781], ["O", 0.4833, 0.2273, 0.4849], ["Ti", 0.5479, 0.1285, 0.4377], ["Ti", 0.8876, 0.6192, 0.8299], ["O", 0.2038, 0.1808, 0.804], ["Ti", 0.4639, 0.399, 0.475], ["O", 0.8037, 0.3453, 0.5214], ["O", 0.9498, 0.3183, 0.457], ["O", 0.7824, 0.9029, 0.6393], ["Ti", 0.8686, 0.4338, 0.4415], ["O", 0.4909, 0.6847, 0.8761], ["O", 0.2785, 0.7282, 0.8645], ["O", 0.3967, 0.7501, 0.4721], ["Al", 0.3413, 0.5796, 0.7185], ["Ti", 0.5877, 0.1034, 0.758], ["O", 0.9223, 0.4775, 0.8411], ["O", 0.2111, 0.9021, 0.7898], ["Ti", 0.0274, 0.8265, 0.5854], ["O", 0.7122, 0.5831, 0.8164], ["Al", 0.7629, 0.4996, 0.3226], ["O", 0.625, 0.1915, 0.6851], ["O", 0.4401, 0.1666, 0.7586], ["O", 0.0853, 0.7601, 0.5221], ["O", 0.6692, 0.0862, 0.4731], ["Ti", 0.2185, 0.7515, 0.476], ["O", 0.8676, 0.047, 0.4961], ["Al", 0.3359, 0.6297, 0.8263], ["O", 0.8441, 0.0939, 0.3834], ["Al", 0.6758, 0.1821, 0.616], ["O", 0.0382, 0.0429, 0.5955], ["O", 0.773, 0.1176, 0.5797], ["Ti", 0.809, 0.9527, 0.5649], ["O", 0.1248, 0.1145, 0.4049], ["Al", 0.352, 0.921, 0.6273], ["O", 0.8893, 0.5145, 0.3711], ["O", 0.2202, 0.445, 0.8367], ["Ti", 0.6465, 0.6755, 0.3997], ["O", 0.272, 0.7803, 0.3973], ["O", 0.7005, 0.0239, 0.7403], ["Ti", 0.2102, 0.0289, 0.4353], ["Ti", 0.9153, 0.7905, 0.2967], ["O", 0.6437, 0.8307, 0.5418], ["Ti", 0.0049, 0.1235, 0.3547], ["O", 0.9734, 0.7045, 0.7644], ["Ti", 0.2927, 0.6011, 0.5992], ["O", 0.3187, 0.8963, 0.6957], ["O", 0.9374, 0.1878, 0.8205], ["O", 0.7166, 0.8443, 0.8209], ["O", 0.4868, 0.9637, 0.8097], ["Al", 0.6206, 0.3517, 0.6773], ["Al", 0.8908, 0.3261, 0.8077], ["Al", 0.9346, 0.7557, 0.4773], ["O", 0.9748, 0.7556, 0.8808], ["O", 0.2582, 0.3498, 0.6157], ["O", 0.0629, 0.7746, 0.3214], ["Ti", 0.4592, 0.2995, 0.3505], ["O", 0.4305, 0.6455, 0.3599], ["O", 0.1047, 0.2904, 0.3217], ["O", 0.5312, 0.5954, 0.4634], ["O", 0.5225, 0.9832, 0.3806], ["Ti", 0.0976, 0.6628, 0.365], ["O", 0.4922, 0.0667, 0.5921], ["O", 0.6091, 0.3395, 0.3131], ["O", 0.8527, 0.5692, 0.2624], ["O", 0.0651, 0.6562, 0.6779], ["O", 0.9637, 0.8239, 0.6593], ["Ti", 0.0395, 0.3498, 0.6819], ["O", 0.225, 0.9456, 0.5929], ["Ti", 0.1386, 0.416, 0.4832], ["Al", 0.6443, 0.7331, 0.6597], ["O", 0.2487, 0.384, 0.7272], ["O", 0.1956, 0.1032, 0.6939], ["O", 0.9031, 0.3576, 0.643], ["O", 0.3563, 0.3707, 0.3131], ["Ti", 0.2543, 0.4795, 0.3467], ["O", 0.9044, 0.6041, 0.5906], ["O", 0.9254, 0.8247, 0.2252], ["O", 0.7814, 0.5078, 0.694], ["O", 0.4666, 0.3625, 0.6709], ["Ti", 0.3284, 0.9021, 0.8462], ["O", 0.1558, 0.5662, 0.325], ["H", 0.9076, 0.7424, 0.2048], ["H", 0.2665, 0.3027, 0.2969], ["H", 0.9309, 0.5583, 0.2521], ["H", 0.6088, 0.0208, 0.3601], ["H", 0.401, 0.1261, 0.8952], ["H", 0.476, 0.6908, 0.9144], ["H", 0.5813, 0.7684, 0.8648], ["H", 0.9534, 0.8298, 0.8858]]}, "definitions": "The barrier for holes is the channel's valence edge less the insulator's, and that for electrons is the insulator's conduction edge less the channel's. By our own rule, the glass's valence edge passes over one filled level for every 20 anions, which in oxides usually puts it 0.2 to 0.7 eV under the highest, and with nitrogen can put it further. Its conduction edge passes over up to as many empty levels that are spread over fewer than ten atoms.", "run_times": ["r²SCAN and HSE06 on the channel in our DFT code, 2 runs (3 to 12 atoms): 8 to 30 s each on 16 vCPUs (AMD EPYC, Intel Xeon).", "melt, quench and vibrations of the glass with PET-MAD, 6 runs (112 atoms): 2,667 to 2,996 s each on 4 vCPUs (AMD EPYC).", "r²SCAN relaxation of the glass in our DFT code, 6 runs (112 atoms): 187 to 575 s each on 16 vCPUs (AMD EPYC, Intel Xeon).", "levels of the glass in our DFT code, once with HSE06 and twice with dielectric-dependent PBE0, 6 runs (112 atoms): 313 to 1,207 s each on 16 vCPUs (AMD EPYC, Intel Xeon).", "melt and quench of the film with PET-MAD, 16 runs (138 atoms): 1,746 to 2,521 s each on 4 vCPUs (AMD EPYC).", "relaxation of the sheet on the film with PET-MAD and D3, 16 runs (174 atoms): 382 to 803 s each on 4 vCPUs (AMD EPYC).", "r²SCAN+rVV10 relaxation of the stack in our DFT code, 16 runs (174 atoms): 87 to 188 s each on 16 vCPUs (AMD EPYC, Intel Xeon)."]}